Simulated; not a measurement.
{"formula": "La2AuGe", "space_group": "P2_1/m", "property": "Mössbauer parameters", "of": {"nucleus": "197Au"}, "method": {"name": "r²SCAN", "program": "dft", "known_error": "Those of linear gold(I) were 11 to 38% too small, and those of square-planar gold(III) up to 1.9 mm/s off, most of all where the measured one is near zero. These runs use the DFT code's usual PAW data, as the ground state did."}, "notes": ["The hyperfine field rests on the calculated magnetic order, leaves out its orbital and dipolar parts, which can be as large, and isn't given as a value. It has hardly been tested at this nucleus, and may be several times off.", "Spin–orbit coupling is left out, which can move the gradients at and beside Au. In our tests it moved some heavy elements' by next to nothing, and Bi's in Bi₂Se₃ by over half.", "The gradients are those of the magnetic state, whose order, uneven filling of the orbitals or slight distortion can give a site a gradient or an asymmetry that the structure's symmetry forbids.", "The line was fitted to shifts from −1.47 to +2.45 mm/s, so one outside that range may be further off."], "caution": "The crystal's structure or ground state is in some doubt; see the notes after the results.", "structure": {"cell": {"a": 6.199, "b": 4.525, "c": 8.608, "beta": 112.33}, "sites": [["La", "2e", 0.207, 0.25, 0.4262], ["La", "2e", 0.7033, 0.25, 0.9321], ["Au", "2e", 0.1283, 0.25, 0.7934], ["Ge", "2e", 0.6274, 0.25, 0.2929]], "relaxed_in": "r²SCAN", "starting_structure": "a calculated one from the Alexandria database"}, "values": {"sites": {"Au": {"isomer_shift_mm_per_s": null, "quadrupole_splitting_mm_per_s": 3.11, "Vzz_1e21_V_per_m2": 27.8, "asymmetry": 0.58, "Vzz_axis": "at 89° to its shortest bond (to Ge)", "contact_hyperfine_field_T": null}}}, "ground_state": {"method": "r²SCAN", "program": "dft", "energy_above_hull_meV_per_atom": 49, "magnetic_order": "ferromagnetic", "kind_of_order_is_decided_in_this_method": false}, "notes_on_the_results": {"notes": ["The parameters are for atoms at rest. Velocities are for the γ ray of 77.3 keV. The splitting has the sign of eQVzz, for the ground level's tabulated quadrupole moment Q of +547 mb (Stone, IAEA, INDC(NDS)-0833, 2021).", "At Au the isomer shift comes out as +6.86 mm/s.", "At Au the calculation gives a contact hyperfine field of −15.1 T, counted as positive along the crystal's net spin moment.", "By Löwdin's projections in the DFT code, Au's d orbitals hold 9.56 electrons, and dxy + dx²−y² − (dxz + dyz)/2 − dz² is −0.02, with z along the axis of Vzz. These counts move charge from anions to cations, so they compare only between sites with like neighbours, and to about 0.03 electron. A positive imbalance makes Vzz more positive, but uneven p orbitals, which aren't counted, often outweigh it.", "The isomer shift is against a source in Pt, from the density at the nucleus by a straight line that is fitted to the measured shifts of 12 sites. It misses those by nearly a fifth of their range, so the shift isn't given as a value.", "The remaining notes are on the crystal's structure and ground state.", "Learned potentials relaxed some other structures of this formula and put them higher, and DFT didn't calculate them, so one may still be lower.", "The magnetic order is undecided, since the lowest states are too close to rank with confidence. DFT often gives a metal weak moments that the real one lacks, so this one's may not be real."]}, "run_times": {"this_property": ["r²SCAN single point with electric field gradients (8 atoms, 1,728 k-points, spin-polarised): 3.0 min on 16 vCPUs (Intel Xeon).", "r²SCAN single point with electric field gradients on a coarser k-mesh as a check (8 atoms, 880 k-points, spin-polarised): 2.7 min on 16 vCPUs (Intel Xeon).", "r²SCAN single point (8 atoms, 384 k-points, spin-polarised): 62 s on 16 vCPUs (AMD EPYC).", "Together these used 1.8 vCPU-hours."]}}